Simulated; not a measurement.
{"formula": "Y3ONS2", "space_group": "C2/m", "property": "point defect", "of": {"defect": "F on O's site"}, "method": {"name": "HSE06 supercell at one k-point, with the atoms held where r²SCAN left them after a search in PBEsol, and corrected for its size", "program": "VASP 6.6.1, with our DFT code for the band gap and the permittivities, and pydefect 0.10.1 for the correction"}, "notes": ["Charges from +1 to −1 were calculated, in a supercell of 56 atoms whose images lie 9.5 Å apart. There, at one mean-value k-point, away from Γ, VASP relaxed ten defect structures with PBEsol, and then, with r²SCAN, the best at each charge that the defect held. A relaxation stops, often at its first step in the second functional, once it is predicted to gain under 4 meV more in the first or 8 meV in the second, and that gain is counted. One that runs out of steps may have up to 50 meV left. The size correction (after Kumagai and Oba) uses a static permittivity of 12.4 to 14.9 by axis.", "Only the nearest neighbours are listed, so longer bonds may be left out.", "The remaining notes are on the crystal's structure and ground state.", "The gap in r²SCAN is typically 20 to 30% too narrow, by our tests."], "caution": "Some of these results are doubtful; see the notes after them.", "values": {"host_band_gap_eV": 3.24, "stable_charges": [1, 0], "further_charges_may_be_stable": true, "transition_levels": [{"charges": "+1/0", "above_valence_band_eV": 3.16, "below_conduction_band_eV": 0.07, "kind": "shallow donor"}]}, "structure": {"cell": {"a": 15.134, "b": 3.825, "c": 9.522, "beta": 99.54}, "sites": [["Y", "4i", 0.0524, 0, 0.2625], ["Y", "4i", 0.1967, 0, 0.672], ["Y", "4i", 0.3895, 0, 0.0555], ["O", "4i", 0.4599, 0, 0.8613], ["N", "4i", 0.0951, 0, 0.8055], ["S", "4i", 0.2152, 0, 0.1519], ["S", "4i", 0.3648, 0, 0.5302]], "relaxed_in": "r²SCAN", "starting_structure": "a calculated one, made by putting other elements into a structure from the Materials Project or the Crystallography Open Database and relaxing it with the learned potential PET-OMat"}, "ground_state": {"method": "r²SCAN", "program": "our DFT code", "energy_above_hull_meV_per_atom": 7, "magnetic_order": "none"}, "notes_on_the_results": {"notes": ["VASP then ran HSE06 on two of the defect's structures and on the perfect cell, with the atoms held. Those are the states that were stable in r²SCAN or might become so, and the hybrid hasn't tested any other charge. The valence-band top is the perfect cell's highest level, moved by r²SCAN's step from its k-point to the true top, and the gap of 3.2 eV is HSE06's by our DFT code.", "As the Fermi level rises through the gap, the defect's charge goes from +1 to 0. (+1/0) is shallow: no deeper state of its electron was found, and a hydrogen-like model with a calculated band mass of 1.1 free-electron masses binds it by roughly 0.073 eV. No negative state was found to be stable in the gap.", "Counting from the valence-band top, the study from r²SCAN's energies, in the same gap, has (+1/0) shallow, about 0.073 eV from the conduction-band bottom by a hydrogen-like model.", "At a charge of +1, it has 4 Y at 2.36 to 2.45 Å and 1 O at 2.66 Å, where O had 4 Y at 2.24 to 2.29 Å and 1 O at 2.72 Å.", "In HSE06 some of the charge is in a band at a charge of 0, so that state is left out.", "At a charge of −1 the extra electrons spread widely from each of the search's usual starting structures that settled in PBEsol, whose conduction band lies too low. So four distorted starting structures were relaxed again at a k-point where that band lies 0.36 eV higher. None gave a settled structure with those electrons localised in the gap. A DX centre isn't ruled out.", "These further numbers aren't settled. A state at a charge of 0 isn't counted, since some of the charge is in a band. If it is counted, then by HSE06's own states, at +1 and 0, (+1/0) lies 0.14 eV below the conduction-band bottom. The energy of so spread an electron depends on the cell. At its one k-point, the perfect crystal's lowest empty level lies 0.18 eV above the conduction-band bottom, and the electron gains up to 0.12 eV by exchange with itself.", "A shallow level's depth isn't the hybrid's own, since the model takes its mass and permittivity from the study in r²SCAN. HSE06 often makes so wide a gap too narrow, by a few tenths of an eV or, in the widest, by over 2 eV, so levels may lie further from one edge or both than is given, and one just inside the true gap may be missed."], "on_the_method": {"known_error": "Twenty donors' levels were 0.13 eV from measured ones on average, but the eight deeper than 0.1 eV were 0.3 off and the worst 1.2."}}, "run_times": {"this_property": ["Our DFT code, r²SCAN single point (14 atoms, 36 k-points): 8 s on 4 vCPUs (AMD EPYC).", "Our DFT code, HSE06 single point with band energies (14 atoms, 36 k-points, bands at 3 k-points): 80 s on 16 vCPUs (AMD EPYC).", "Our DFT code, r²SCAN single point with band energies (14 atoms, 81 k-points, bands at 4 k-points): 13 s on 4 vCPUs (AMD EPYC).", "Our DFT code, r²SCAN DFPT Γ-point phonons, permittivity and Born charges with their ground state (14 atoms, 60 k-points, further k-points of its own for the field's response): 60 s on 16 vCPUs (AMD EPYC).", "pydefect, finite-size charge corrections, 10 runs: 2 to 3 s each on 4 vCPUs, summing to 24 s.", "Its runs, timed or not, include those on the perfect crystal, and the semilocal search for the defect's structures."]}}